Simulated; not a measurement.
{"formula": "NaI", "space_group": "Fm-3m", "property": "the elastic constants, and the bulk, shear and Young's moduli", "method": {"name": "small strains, starting from the crystal as relaxed in PBE+D3", "program": "our DFT code", "run_in": "PBE+D3", "as_run": ["Our DFT code strained the relaxed crystal, in PBE+D3."], "in_general": "The cell is strained slightly along each independent direction, its atoms are relaxed, and the elastic constants are read from the stresses, in the ground state's own method and magnetic order. The moduli are Hill's means for a dense polycrystal at 0 K. They say how a perfect crystal gives at first, and nothing of when it yields or breaks. Our DFT code, VASP or ABINIT gives the forces and stresses, and our own scripts fit the constants to them. Outside our DFT code they also relax the atoms, and they correct VASP's stress for its cutoff."}, "notes": ["Our DFT code strained the relaxed crystal, in PBE+D3."], "structure": {"cell": {"a": 6.359}, "sites": [["Na", "4a", 0, 0, 0], ["I", "4b", 0.5, 0.5, 0.5]], "relaxed_in": "PBE+D3", "starting_structure": "a measured one from the Crystallography Open Database"}, "values": {"bulk_modulus_in_GPa": 19, "shear_modulus_in_GPa": 11, "Young's_modulus_in_GPa": 27}, "notes_on_the_results": {"notes": ["Elastic constants in GPa (atoms relaxed under strains of about 1%): C₁₁ = 42.0, C₁₂ = 7.4, C₄₄ = 7.5.", "A polycrystal, by Hill's mean: bulk modulus 19.0 GPa, shear modulus 10.6 GPa, Young's modulus 26.7 GPa, Poisson's ratio 0.27."]}, "run_times": {"this_calculation": ["Our DFT code, PBE+D3 relaxation in a fixed cell for the elastic constants, 2 runs (2 atoms, 7×7×7 k-mesh, 1 step): 2 s each on 4 vCPUs (Intel Xeon)."]}}